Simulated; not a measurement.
{"formula": "CoTcCl6", "space_group": "C2/m", "property": "band gap", "method": {"name": "HSE06, without phonons or spin–orbit coupling", "program": "dft", "known_error": "In our tests on 44 magnetic insulators of 3d metals, HSE06 missed the measured gap, mostly an edge of absorption, by 0.7 eV on average, and was usually too wide."}, "notes": ["Whether the gap is direct is judged in the zone of the magnetic cell, which is twice as large as the crystal's primitive cell and folds its bands.", "Excitations within a partly filled d shell can absorb light far below this gap.", "An atomic sphere holds only a third to three quarters of a 4d or 5d ion's spin.", "The remaining notes are on the crystal's structure and ground state.", "r²SCAN+U+rVV10 can choose the wrong magnetic order, or give one to a crystal that really has none."], "caution": "The crystal's structure or ground state is in some doubt; see the notes after the results.", "values": {"band_gap_eV": 2.97, "gap_type": "direct", "least_direct_gap_eV": 2.97, "sizes_of_the_largest_moments_within_atomic_spheres_μB": {"Co": 2.67, "Tc": 2.12}}, "structure": {"cell": {"a": 6.093, "b": 10.578, "c": 5.987, "beta": 89.14}, "sites": [["Co", "2a", 0, 0, 0], ["Tc", "2c", 0, 0, 0.5], ["Cl", "4i", 0.3102, 0, 0.2593], ["Cl", "8j", 0.1511, 0.1542, 0.7395]], "relaxed_in": "r²SCAN+U+rVV10 (U = 2.3 eV on Co)", "starting_structure": "a calculated one from the Alexandria database"}, "ground_state": {"method": "r²SCAN+U+rVV10", "program": "dft", "energy_above_hull_meV_per_atom": 26, "band_gap_eV": 1.9, "magnetic_order": "antiferromagnetic"}, "notes_on_the_results": {"notes": ["The remaining notes are on the crystal's structure and ground state.", "In its magnetic order, a distortion shifts atoms by up to 0.03 Å, which is averaged out in the structure that is given."]}, "run_times": {"this_property": ["HSE06 single point with band energies (16 atoms, 18 k-points, bands at 6 k-points, spin-polarised): 99 s on 16 vCPUs (Intel Xeon)."]}}